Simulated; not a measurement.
{"formula": "LaYIrPd", "space_group": "F-43m", "property": "Mössbauer parameters", "of": {"nucleus": "193Ir"}, "method": {"name": "r²SCAN", "program": "dft", "known_error": "In our tests its isomer shifts missed 7 measured ones by 0.12 mm/s on average, of a range of 2.5, but none was in an alloy."}, "notes": ["The parameters are for atoms at rest. They are calculated with harder PAW data than usual. Velocities are for the γ ray of 73 keV.", "The isomer shift is against Ir metal, from the density at the nucleus by a straight line that is fitted to the measured shifts of 7 sites. So few sites make the known error itself unsure, and five of them are complex ions, which we calculated in salts of our own choice.", "The values leave out spin–orbit coupling."], "structure": {"cell": {"a": 7.079}, "sites": [["La", "4a", 0, 0, 0], ["Y", "4b", 0.5, 0.5, 0.5], ["Ir", "4c", 0.25, 0.25, 0.25], ["Pd", "4d", 0.75, 0.75, 0.75]], "relaxed_in": "r²SCAN", "starting_structure": "a calculated one from the Alexandria database"}, "values": {"sites": {"Ir": {"isomer_shift_mm_per_s": 2.18, "quadrupole_splitting_mm_per_s": 0}}}, "ground_state": {"method": "r²SCAN", "program": "dft", "energy_above_hull_meV_per_atom": 91, "magnetic_order": "none"}, "notes_on_the_results": {"notes": ["By Löwdin's projections, Ir's d orbitals hold 8.15 electrons. These counts move charge from anions to cations, so they compare only between sites with like neighbours, and to about 0.03 electron."]}, "run_times": {"this_property": ["r²SCAN single point with electric field gradients, 2 runs (4 atoms, 800 eV cutoff): 32 s (16×16×16 k-mesh) and 78 s (22×22×22 k-mesh) on 4 vCPUs (AMD EPYC).", "r²SCAN single point (4 atoms, 13×13×13 k-mesh): 13 s on 4 vCPUs (AMD EPYC).", "Together these used 8.2 vCPU-minutes."]}}